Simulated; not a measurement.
{"formula": "CsInI4", "space_group": "P2_1/c", "property": "relaxed structure and formation energy", "method": {"name": "r²SCAN+rVV10", "program": "our DFT code"}, "notes": ["A learned potential took the relaxation's first steps, and DFT finished it. No distortion of lower symmetry was looked for, except any that an order of spins or orbitals brings, so the crystal may be unstable against one.", "The values with spin–orbit coupling rest on a further run, with no atom moved. All the others leave it out. In our tests on six compounds, our DFT code and VASP differed by 0.01 eV per atom on average in the coupling's effect on the formation energy.", "The hull is built from a list of measured and predicted phases of these elements, in the same method. Most of those were relaxed by a learned potential and then loosely by DFT, which in a few left the potential's cell as it was.", "A label such as I1 counts that element's sites, in the structure's order.", "The formation energy is relative to bcc Cs, fcc In and solid I₂.", "Our list of phases has no other structure of this formula, so none was compared.", "The gap of a halide in r²SCAN+rVV10 is typically 25 to 35% too narrow, by our tests.", "With spin–orbit coupling a gap in r²SCAN+rVV10 is usually too narrow, so it needn't be nearer the real one than the gap without."], "caution": "Some of these results are doubtful; see the notes after them.", "values": {"formation_energy_eV_per_atom": -1.058, "energy_above_hull_meV_per_atom": 0, "cohesive_energy_eV_per_atom": 2.6, "band_gap_eV": 2.56, "gap_is_direct": true, "least_direct_gap_eV": 2.56, "density_g_per_cm3": 4.56, "volume_Å3_per_atom": 45.83, "magnetic_order": "none", "formation_energy_with_spin_orbit_eV_per_atom": -1.047, "band_gap_with_spin_orbit_eV": 2.42, "least_direct_gap_with_spin_orbit_eV": 2.42, "dimensions_of_bonding": 3, "is_polar": false, "nearest_neighbours_Å": {"In–I": 2.72, "Cs–I": 3.95}, "neighbours": {"Cs": "11 I at 3.95 to 4.47 Å", "In": "4 I (2 at 2.72, 1 at 2.74 and 1 at 2.75 Å) [InI₄ tetrahedron, angles 105 to 117°]", "I1": "1 In at 2.75 Å and 3 Cs (1 at 3.95, 1 at 4.24 and 1 at 4.25 Å)", "I2": "1 In at 2.74 Å and 3 Cs (1 at 4.08, 1 at 4.09 and 1 at 4.11 Å)", "I3": "1 In at 2.72 Å and 2 Cs at 4.01 and 4.14 Å", "I4": "1 In at 2.72 Å and 3 Cs (2 at 4.34 and 1 at 4.47 Å)"}, "lowest_mixture_of_other_formulas": [{"formula": "Cs3In2I9", "space_group": "P6_3/mmc", "share_of_atoms": 0.778, "formation_energy_eV_per_atom": -1.163, "structure_is_by_analogy": true}, {"formula": "InI3", "space_group": "C2/m", "share_of_atoms": 0.222, "formation_energy_eV_per_atom": -0.614, "structure_is_by_analogy": true}], "energy_above_that_mixture_meV_per_atom": -17}, "measured": ["Measured at an unlisted temperature: a = 7.384 Å, b = 18.757 Å, c = 8.536 Å and β = 105.75° (Burnus and Meyer, Zeitschrift für anorganische und allgemeine Chemie 602, 31, 1991; COD 1535715). The relaxed volume is 3.3% smaller. In the measured cell, the relaxed fractional coordinates put every atom within 0.11 Å of its measured place.", "Measured: volume 47.41 Å³/atom (diffraction)."], "structure": {"cell": {"a": 7.273, "b": 18.591, "c": 8.446, "beta": 105.59}, "sites": [["Cs", "4e", 0.1861, 0.132, 0.2914], ["In", "4e", 0.188, 0.6273, 0.7957], ["I", "4e", 0.1971, 0.1555, 0.7935], ["I", "4e", 0.276, 0.5482, 0.0803], ["I", "4e", 0.2752, 0.5466, 0.5569], ["I", "4e", 0.3594, 0.7418, 0.3563]], "relaxed_in": "r²SCAN+rVV10", "before_relaxation": {"source": "a measured one from the Crystallography Open Database", "space_group": "P2_1/c", "cell": {"a": 7.384, "b": 18.757, "c": 8.536, "beta": 105.75}, "sites": [["Cs", "4e", 0.1885, 0.1309, 0.2898], ["In", "4e", 0.1915, 0.6278, 0.7967], ["I", "4e", 0.184, 0.1564, 0.7937], ["I", "4e", 0.2733, 0.5498, 0.0762], ["I", "4e", 0.2775, 0.5494, 0.5608], ["I", "4e", 0.3688, 0.7458, 0.3608]]}}, "notes_on_the_results": {"notes": ["No moments survive from a start with parallel spins.", "The band gap is direct, at the zone-boundary point k = (0.5, 0, 0). Here k is in the reciprocal axes of the conventional cell.", "Its band edges weren't searched for again with spin–orbit coupling, so its gap with that may be too wide."], "on_the_method": {"known_error": "On compounds with a large volume per atom in our tests, it missed measured formation enthalpies by 0.06 eV per atom and volumes by 1.7% on average. Its competing phases and elements may have used any of our builds. Put on one zero, their energies agreed within 0.13 meV per atom in nine of ten, but about one magnetic run in fifty ended in another state."}}, "run_times": {"relaxation_and_ground_state": ["Our DFT code, r²SCAN+rVV10 single point (24 atoms, 10 k-points, spin-polarised): 16 s on 16 vCPUs (AMD EPYC).", "Our DFT code, r²SCAN+rVV10 single point (24 atoms, 6 k-points): 22 s on 4 vCPUs (AMD EPYC).", "Our DFT code, r²SCAN+rVV10 relaxation, 2 runs (24 atoms): 27 s (10 k-points, 7 steps) and 31 s (40 k-points, 2 steps) on 16 vCPUs (AMD EPYC).", "Our DFT code, r²SCAN+rVV10 single point with band energies, 2 runs (24 atoms, 10 k-points): 32 s (bands at 30 k-points) and 40 s (bands at 42 k-points) on 16 vCPUs (AMD EPYC).", "Our DFT code, r²SCAN+rVV10+SOC single point with band energies (24 atoms, 6 k-points, bands at 11 k-points): 37 s on 16 vCPUs (AMD EPYC).", "Together these used 50 vCPU-minutes."]}}